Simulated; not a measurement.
{"formula": "Bi2Si3O9", "space_group": "P6_3/m", "property": "electric field gradients and quadrupole couplings", "method": {"name": "r²SCAN", "program": "dft", "known_error": "In our tests on 74 crystals, 83 quadrupole couplings of various elements lay typically 10% from the measured ones, and within 25% four times in five, though small ones can be far off."}, "notes": ["The gradients are for atoms at rest. Vzz is the tensor's principal value of largest size. A coupling is the size of eQVzz/h, for the isotope's tabulated quadrupole moment Q (Stone, IAEA, INDC(NDS)-0833, 2021, and for Bi arXiv:2503.19488). A site's number counts its element's sites in the structure's order. The gradients are calculated with harder PAW data than usual, which can change the gradients at elements other than Bi by about a tenth.", "Spin–orbit coupling is left out, which can move the gradients at and beside Bi. In our tests it moved some heavy elements' by next to nothing, and Bi's in Bi₂Se₃ by over half.", "The remaining notes are on the crystal's structure and ground state.", "With spin–orbit coupling a gap in r²SCAN is usually too narrow, so it needn't be nearer the real one than the gap without."], "values": {"sites": {"Bi": {"Vzz_1e21_V_per_m2": -53.6, "asymmetry": 0.0, "Vzz_axis": "along c", "isotope": "209Bi", "quadrupole_coupling_size_MHz": 547, "highest_NQR_line_MHz": 91.1}, "Si": {"Vzz_1e21_V_per_m2": 2.49, "asymmetry": 0.46}, "O1": {"Vzz_1e21_V_per_m2": 7.95, "asymmetry": 0.44, "isotope": "17O", "quadrupole_coupling_size_MHz": 4.92, "highest_NQR_line_MHz": 1.43}, "O2": {"Vzz_1e21_V_per_m2": 7.11, "asymmetry": 0.76, "isotope": "17O", "quadrupole_coupling_size_MHz": 4.4, "highest_NQR_line_MHz": 1.21}}}, "structure": {"cell": {"a": 6.844, "c": 9.509}, "sites": [["Bi", "4f", "1/3", "2/3", 0.0253], ["Si", "6h", 0.2793, 0.0653, 0.25], ["O", "6h", 0.0565, 0.8102, 0.25], ["O", "12i", 0.0787, 0.6632, 0.6086]], "relaxed_in": "r²SCAN", "starting_structure": "a calculated one from the Materials Project"}, "ground_state": {"method": "r²SCAN", "program": "dft", "energy_above_hull_meV_per_atom": 3, "magnetic_order": "none"}, "notes_on_the_results": {"notes": ["By Löwdin's projections, Bi's p orbital along the axis of Vzz holds 0.63 electrons, and the two across it 0.45 each on average. These counts move charge from anions to cations, so they compare only between sites with like neighbours, and to about 0.03 electron. So small an imbalance says little about the gradient.", "The remaining notes are on the crystal's structure and ground state.", "Without spin–orbit coupling, a wide gap in r²SCAN of an oxide of Bi is typically within about 10% of the measured edge of absorption."]}, "run_times": {"this_property": ["r²SCAN single point with electric field gradients (28 atoms, 144 k-points, 800 eV cutoff): 9 s on 16 vCPUs (AMD EPYC).", "r²SCAN single point (28 atoms, 144 k-points): 6 s on 16 vCPUs (AMD EPYC).", "Together these used 4.0 vCPU-minutes."]}}